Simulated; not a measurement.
{"formula": "TiMnIr2", "space_group": "P4/mmm", "property": "electric field gradients and quadrupole couplings", "method": {"name": "r²SCAN", "program": "dft", "known_error": "These runs use the DFT code's usual PAW data, as the ground state did."}, "notes": ["The gradients are for atoms at rest. Vzz is the tensor's principal value of largest size. A coupling is the size of eQVzz/h, for the isotope's tabulated quadrupole moment Q (Stone, IAEA, INDC(NDS)-0833, 2021).", "Spin–orbit coupling is left out, which can move the gradients at and beside Ir. In our tests it moved some heavy elements' by next to nothing, and Bi's in Bi₂Se₃ by over half.", "The remaining notes are on the crystal's structure and ground state.", "r²SCAN can give a metal moments that are too large, or that the real one lacks, and can choose the wrong order."], "caution": "Some of these results are doubtful; see the notes after them.", "structure": {"cell": {"a": 4.059, "c": 3.473}, "sites": [["Ti", "1a", 0, 0, 0], ["Mn", "1c", 0.5, 0.5, 0], ["Ir", "2e", 0, 0.5, 0.5]], "relaxed_in": "r²SCAN", "starting_structure": "a calculated one from the Open Quantum Materials Database"}, "values": {"sites": {"Ti": {"Vzz_1e21_V_per_m2": -1.22, "asymmetry": 0.06, "isotope": "49Ti", "quadrupole_coupling_size_MHz": 7.31, "highest_NQR_line_MHz": 1.56}, "Mn": {"Vzz_1e21_V_per_m2": 1.02, "asymmetry": 0.02, "isotope": "55Mn", "quadrupole_coupling_size_MHz": 8.14, "highest_NQR_line_MHz": 2.44}, "Ir": {"Vzz_1e21_V_per_m2": 15.0, "asymmetry": 0.33, "Vzz_axis": "along c", "isotope": "191Ir", "quadrupole_coupling_size_MHz": 296, "highest_NQR_line_MHz": 151}}}, "ground_state": {"method": "r²SCAN", "program": "dft", "energy_above_hull_meV_per_atom": 0, "magnetic_order": "antiferromagnetic"}, "notes_on_the_results": {"notes": ["By Löwdin's projections in the DFT code, Ir's d orbitals hold 8.07 electrons, and dxy + dx²−y² − (dxz + dyz)/2 − dz² is −0.09, with z along the axis of Vzz. These counts move charge from anions to cations, so they compare only between sites with like neighbours, and to about 0.03 electron. A positive imbalance makes Vzz more positive, but uneven p orbitals, which aren't counted, often outweigh it.", "The gradient at Ir is less sure than the known error says.", "At Ti and Mn, a coarser mesh of k-points may change the gradient by up to a quarter, or by 0.04 × 10²¹ V/m² where it is small.", "The gradients are those of the magnetic state, whose order, uneven filling of the orbitals or slight distortion can give a site a gradient or an asymmetry that the structure's symmetry forbids. Where it makes a site's atoms differ, the largest is given. Vzz runs from +11.7 to +15.0 at Ir. An NQR line leaves out the hyperfine field of that order, which would split it.", "The remaining notes are on the crystal's structure and ground state.", "In its magnetic order, a distortion strains the crystal by up to 0.2%, which is averaged out in the structure that is given."]}, "run_times": {"this_property": ["r²SCAN single point with electric field gradients (8 atoms, 3,332 k-points, spin-polarised): 3.2 min on 16 vCPUs (Intel Xeon).", "r²SCAN single point with electric field gradients on a coarser k-mesh as a check (8 atoms, 1,536 k-points, spin-polarised): 1.7 min on 16 vCPUs (Intel Xeon).", "r²SCAN single point (8 atoms, 792 k-points, spin-polarised): 22 s on 16 vCPUs (AMD EPYC).", "Together these used 84 vCPU-minutes."]}}